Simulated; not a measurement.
{"formula": "BiRuO4", "space_group": "C2/c", "property": "electric field gradients and quadrupole couplings", "method": {"name": "r²SCAN", "program": "dft", "known_error": "In our tests on 74 crystals, none a known magnet or with a U, 83 quadrupole couplings lay typically 10% from the measured ones, but small ones can be far off, and in four salts with nearly degenerate d orbitals Fe's Mössbauer splittings were mostly 1.6 to 3 times too large."}, "notes": ["The gradients are for atoms at rest. Vzz is the tensor's principal value of largest size. A coupling is the size of eQVzz/h, for the isotope's tabulated quadrupole moment Q (Stone, IAEA, INDC(NDS)-0833, 2021, and for Bi arXiv:2503.19488). A site's number counts its element's sites in the structure's order. The gradients are calculated with harder PAW data than usual, which can change the gradients at elements other than Bi by about a tenth.", "Spin–orbit coupling is left out, which can move the gradients at and beside Bi. In our tests it moved some heavy elements' by next to nothing, and Bi's in Bi₂Se₃ by over half.", "The gradients are those of the magnetic state, whose order, uneven filling of the orbitals or slight distortion can give a site a gradient or an asymmetry that the structure's symmetry forbids. Where it makes a site's atoms differ, the largest is given. An NQR line leaves out the hyperfine field of that order, which would split it.", "The remaining notes are on the crystal's structure and ground state.", "The magnetic orders were compared without spin–orbit coupling, which is strong on Ru, and can change which is lowest.", "r²SCAN can choose the wrong magnetic order, or give one to a crystal that really has none."], "caution": "The crystal's structure or ground state is in some doubt; see the notes after the results.", "structure": {"cell": {"a": 11.837, "b": 4.838, "c": 5.386, "beta": 105.18}, "sites": [["Bi", "4e", 0, 0.2546, 0.25], ["Ru", "4c", 0.25, 0.25, 0], ["O", "8f", 0.0964, 0.4055, 0.9605], ["O", "8f", 0.1914, 0.0446, 0.6802]], "relaxed_in": "r²SCAN", "starting_structure": "a calculated one from the Open Quantum Materials Database"}, "values": {"sites": {"Bi": {"Vzz_1e21_V_per_m2": -45.6, "asymmetry": 0.33, "Vzz_axis": "along b", "isotope": "209Bi", "quadrupole_coupling_size_MHz": 465, "highest_NQR_line_MHz": 76.8}, "Ru": {"Vzz_1e21_V_per_m2": -3.16, "asymmetry": 0.22, "isotope": "101Ru", "quadrupole_coupling_size_MHz": 35.1, "highest_NQR_line_MHz": 10.4}, "O1": {"Vzz_1e21_V_per_m2": -7.39, "asymmetry": 0.6, "isotope": "17O", "quadrupole_coupling_size_MHz": 4.58, "highest_NQR_line_MHz": 1.29}, "O2": {"Vzz_1e21_V_per_m2": 7.14, "asymmetry": 0.36, "isotope": "17O", "quadrupole_coupling_size_MHz": 4.42, "highest_NQR_line_MHz": 1.29}}}, "ground_state": {"method": "r²SCAN", "program": "dft", "energy_above_hull_meV_per_atom": 0, "magnetic_order": "antiferromagnetic"}, "notes_on_the_results": {"notes": ["By Löwdin's projections, Bi's p orbital along the axis of Vzz holds 0.65 electrons, and the two across it 0.51 each on average. These counts move charge from anions to cations, so they compare only between sites with like neighbours, and to about 0.03 electron. In our tests an imbalance of under 0.2 electron followed the gradient poorly.", "The remaining notes are on the crystal's structure and ground state.", "Without a U, the gap in r²SCAN of a compound with moments on an open d shell can be several times too narrow."]}, "run_times": {"this_property": ["r²SCAN single point with electric field gradients (12 atoms, 280 k-points, spin-polarised, 800 eV cutoff): 55 s on 16 vCPUs (AMD EPYC).", "r²SCAN single point (12 atoms, 280 k-points, spin-polarised): 31 s on 16 vCPUs (AMD EPYC).", "Together these used 23 vCPU-minutes."]}}